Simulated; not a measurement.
{"formula": "Ti6PtSb", "space_group": "Pm-3", "property": "plasma frequency and Fermi velocity", "method": {"name": "r²SCAN", "program": "The DFT code and BoltzTraP2 26.3.1", "known_error": "In our tests on 28 metals, its plasma frequencies missed the measured ones by 13% in the median and were mostly too high, most of all in the magnets Fe and FeSn, at 1.7 and 2.6 times the measured."}, "notes": ["BoltzTraP2 interpolated the bands from 869 irreducible k-points. The sums over the Fermi surface are at 300 K, without spin–orbit coupling, averaged over magnetic domains. The plasma frequency is Drude's, unscreened. All electrons are taken to have one mean free path λ, which isn't calculated. Correlations that make electrons heavier are left out.", "These are the figures of the magnetic order that is given, and can change much with that order."], "caution": "The crystal's structure or ground state is in some doubt; see the notes after the results.", "values": {"plasma_frequency_eV": 2.11, "rms_fermi_velocity_1e5_m_per_s": 1.97, "resistivity_times_mean_free_path_1e-16_ohm_m2": 23.9}, "structure": {"cell": {"a": 5.109}, "sites": [["Ti", "6f", 0.2396, 0, 0.5], ["Pt", "1a", 0, 0, 0], ["Sb", "1b", 0.5, 0.5, 0.5]], "relaxed_in": "r²SCAN", "starting_structure": "a calculated one from the Open Quantum Materials Database"}, "ground_state": {"method": "r²SCAN", "program": "dft", "energy_above_hull_meV_per_atom": 5, "magnetic_order": "antiferromagnetic", "kind_of_order_is_decided_in_this_method": false}, "notes_on_the_results": {"notes": ["On their own k-mesh, these sums have 0.73 states per eV and atom at the Fermi level.", "The remaining notes are on the crystal's structure and ground state.", "The magnetic order is undecided, since the lowest states are too close to rank with confidence. Only some starts reach its moments, and DFT often gives such a metal moments that the real one lacks, so this one's may not be real."]}, "run_times": {"this_property": ["r²SCAN single point with band energies, 8 runs (16 atoms, 432 k-points, spin-polarised): from 54 s (bands at 63 k-points) to 1.9 min (bands at 434 k-points) on 16 vCPUs (AMD EPYC), summing to 10 min.", "BoltzTraP2, band interpolation and Boltzmann transport, 4 runs (16 atoms, 30 bands): from 6 s (63 irreducible k-points) to 15 s (869 irreducible k-points) on 4 vCPUs (AMD EPYC), summing to 37 s.", "Together these used 2.7 vCPU-hours."]}}